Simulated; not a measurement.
{"formula": "CaYRh", "space_group": "I4mm", "property": "plasma frequency and Fermi velocity", "method": {"name": "r²SCAN+rVV10", "program": "The DFT code and BoltzTraP2 26.3.1", "known_error": "In our tests on 28 metals, its plasma frequencies missed the measured ones by 13% in the median and were mostly too high, most of all in the magnets Fe and FeSn, at 1.7 and 2.6 times the measured."}, "notes": ["These are the figures of the magnetic order that is given, and can change much with that order."], "caution": "Some of these results are doubtful; see the notes after them.", "values": {"plasma_frequency_eV": null, "rms_fermi_velocity_1e5_m_per_s": null, "resistivity_times_mean_free_path_1e-16_ohm_m2": null, "spin_polarisation_of_current_percent": null}, "structure": {"cell": {"a": 3.416, "c": 13.204}, "sites": [["Ca", "2a", 0, 0, 0], ["Y", "2a", 0, 0, 0.2543], ["Rh", "2a", 0, 0, 0.6406]], "relaxed_in": "r²SCAN+rVV10", "starting_structure": "a calculated one from the Alexandria database"}, "ground_state": {"method": "r²SCAN+rVV10", "program": "dft", "energy_above_hull_meV_per_atom": 124, "magnetic_order": "ferromagnetic", "kind_of_order_is_decided_in_this_method": false}, "notes_on_the_results": {"notes": ["The sums over the Fermi surface are at 300 K, without spin–orbit coupling. The plasma frequency is Drude's, unscreened. All electrons are taken to have one mean free path λ, which isn't calculated. Correlations that make electrons heavier are left out. The figures below failed a check, so they are only a guide, and aren't given as values.", "The plasma frequency is 3.06 eV in the ab plane and 3.24 along c, with a root mean square of 3.12. The root-mean-square velocity is 4.66 × 10⁵ m/s.", "The resistivity times λ is 25.4 × 10⁻¹⁶ Ω m² in the ab plane and 27.0 along c, with a harmonic mean of 25.9.", "The mean plasma frequency is 1.97 eV for the majority spin and 2.42 eV for the minority spin, which add in squares. In these sums the two spins have 0.15 and 0.29 states per eV and atom, with root-mean-square velocities of 5.01 and 4.47 × 10⁵ m/s. With one relaxation time, the current's spin polarisation is 20%, in favour of the minority spin.", "These figures aren't quite converged: between the two densest k-meshes that were used, the lowest, the middle and the highest plasma frequency differ by 0.21, 0.21 and 0.00 eV, and their root mean square by 4%.", "These figures fail our check of the slopes at some points, where the interpolated ones are about 10% too shallow.", "The remaining notes are on the crystal's structure and ground state.", "The magnetic order is undecided, since the lowest states are too close to rank with confidence. DFT often gives a metal weak moments that the real one lacks, so this one's may not be real."]}, "run_times": {"this_property": ["r²SCAN+rVV10 single point with band energies, 19 runs (3 atoms, 3,087 k-points, spin-polarised): from 14 s (bands at 108 k-points) to 48 s (bands at 1,722 k-points) on 16 vCPUs, summing to 8.6 min.", "BoltzTraP2, band interpolation and Boltzmann transport, 4 runs (3 atoms): from 7 s (6 bands, 108 irreducible k-points) to 27 s (7 bands, 1,624 irreducible k-points) on 4 vCPUs (Intel Xeon), summing to 58 s.", "BoltzTraP2, band interpolation and Boltzmann transport, 2 runs (3 atoms, 6 bands): 81 s (4,350 irreducible k-points) and 13 min (12,054 irreducible k-points) on 32 vCPUs.", "Together these used 10 vCPU-hours."]}}